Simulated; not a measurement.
{"fragment": "MoHCp", "formula": "MoC5H6", "abbreviations": {"Cp": "cyclopentadienyl, C5H5"}, "face": "Mo(321)", "about": "Part of a network of reactions for the thermal atomic layer deposition of Mo on itself. The slab was cut from the crystal at rev-vdW-DF2's lattice (a = 3.149 Å), and is 8.2 Å thick, with its lowest 45% of atoms held. It has narrow (110) terraces, between close-packed steps. In rev-vdW-DF2's tests of this slab with Cl, CO and an adatom, a finer k-mesh than the energies' moved an energy of adsorption by up to 0.02 eV (0.9%), a wider cell (where the site was the same) by 0.010 eV (0.5%), and more held layers by 0.007 eV (0.4%), where the percentages are of those energies' mean size.", "method": "Plane-wave PAW DFT. rev-vdW-DF2 made the structures and vibrations, from starts that learned potentials proposed, and r²SCAN+rVV10, optB88-vdW and RPBE are single points on those structures. optB88-vdW is close kin to rev-vdW-DF2, so their agreement shows little, and RPBE has no dispersion, so it binds large fragments too weakly. A star marks what is adsorbed. Each fragment is alone in its cell on a clean face, where a film that grows is crowded and rough. Energies are electronic, with no zero-point energy unless they say so. The slab is Mo66, with its lowest 30 atoms held, in a cell of 1.11 nm² by 25 Å, with a dipole correction. Its k-mesh is 2×2 shifted for structures and 3×3 for energies, which are extrapolated from a Gaussian smearing of 0.2 eV. Each energy had a search for lower electronic states. rev-vdW-DF2's also tested for a magnet, and the other methods have spin only where it found one. Free molecules and solids were relaxed in rev-vdW-DF2 too, in cells and meshes of their own, and each method has one cutoff for them and the slab. Atoms count as bonded within 1.22 times the sum of their covalent radii plus 0.1 Å, and hollows of different stacking aren't told apart. Wavenumbers are with the slab held still, so by the reduced mass the stretch of a bond to one of its atoms is too low, by up to about half where that atom is much the lighter.", "search": "The learned potential PET-MAD relaxed 112 starts, which were made by docking it at random sites. It then tried 96 changes to the lowest. Another learned potential relaxed 144 more starts. DFT relaxed 2 of the proposed structures.", "known_errors": ["Against 9 binding energies of H, O and small molecules on Ru, Rh and Ir, derived from measurements, the mean absolute error was 0.33 eV (29% of the mean size) in rev-vdW-DF2, 0.49 (43%) in r²SCAN+rVV10, 0.33 (29%) in optB88-vdW and 0.29 (25%) in RPBE. In rev-vdW-DF2, all of them were too strong. RPBE's error is mostly that of NH₃ and two alkanes, which it binds too weakly or not at all. In rev-vdW-DF2, 7 differences between them of over 0.2 eV (0.61 on average) were 25% off, and 100% had the right sign. So rev-vdW-DF2 missed our pass mark (0.2 eV and 25%, with differences under 50% off and 85% right in sign). Trends between faces are barely tested. No measured case had a halogen, a precursor or a large ligand, or was on Mo or a compound.", "In all 26 whole reactions that were checked against tabulated enthalpies (of metal halides, carbonyls and RuO₄), all four methods put the way from the gaseous precursor to the film too far uphill, by a mean 1.6 to 1.9 eV a molecule (47% to 57% of the mean size). Their spread doesn't show this error, and how it's shared among the steps is unknown.", "A random 75 early fragments were searched again, about three times as hard and from another seed. In rev-vdW-DF2 that found a state over 0.1 eV lower (3% of a mean formation energy) in 6 of them, by at most 0.8 eV. The larger ones among them had had about 50 to 65 starts on PET-MAD, where later ones have 112."], "first_starts_that_became_something_else_on_PET-MAD": {"MoH(cyclo[CCHCHCHCH])* + H*": 2, "MoH(CHCHCHCHC)* + H*": 1, "MoH(CHCHCHCHCH)*": 1, "MoH2(cyclo[CCHCHCHCH])*": 1}, "formation_energy_eV": {"reaction": "Mo(solid) + 5 CH4(g) → MoH(Cp)* + 7 H2(g)", "rev-vdW-DF2": 3.08, "r²SCAN+rVV10": 3.45, "optB88-vdW": 3.33, "RPBE": 5.23, "range": "2.15 eV, 57% of their mean size (0.37 eV without RPBE)", "signs": "agree"}, "in_rev-vdW-DF2": {"bonded": "Mo to 6 Mo; C to 1 Mo (×2); C to 3 Mo (×2); H to 1 Mo (×3)", "bonds_to_the_slab_Å": {"Mo1–Mo(s)": [2.48, 2.65, 2.71, 2.91, 2.98, 3.03], "C2–Mo(s)": [2.3], "C6–Mo(s)": [2.25], "C8–Mo(s)": [2.35, 2.38, 2.45], "H9–Mo(s)": [2.12], "C10–Mo(s)": [2.36, 2.4, 2.47], "H11–Mo(s)": [2.12], "H12–Mo(s)": [1.88]}, "own_bonds_Å": {"Mo1–C2": 2.46, "Mo1–C4": 2.17, "C2–C4": 1.46, "Mo1–C6": 2.54, "C4–C6": 1.45, "C6–C8": 1.51, "C2–C10": 1.52, "C8–C10": 1.54, "Mo1–H12": 1.92}, "bader_charge_e": -1.32, "bader_charges_e": {"Mo1": 0.53, "C2": -0.28, "C4": -0.2, "C6": -0.26, "C8": -0.39, "C10": -0.4}, "work_function_eV": {"clean": 4.45, "with_it": 4.08}, "d_band_centre_of_the_bonded_atoms_when_clean_eV": -0.2, "largest_move_of_a_slab_atom_Å": 0.14, "wavenumbers_cm-1": "130 135 177 188 224 248 270 276 375 379 514 539 650 691 701 777 808 825 840 913 980 995 1011 1042 1072 1125 1131 1204 1262 1274 1293 2522 2543 2963 2985 3070", "poses_and_their_eV_above_it_on_the_structures_mesh": [["Mo to 6 Mo; C to 1 Mo (×2); C to 3 Mo (×2); H to 1 Mo (×3)", 0.0], ["Mo to 6 Mo; C to 1 Mo; H to 2 Mo", 0.11]], "structure_Å": "Mo1 0.00 0.00 0.80; C2 -0.58 2.27 1.55; H3 0.12 3.01 1.96; C4 -0.93 1.14 2.40; H5 -0.58 1.01 3.42; C6 -2.20 0.65 1.90; H7 -2.81 -0.01 2.54; C8 -2.87 1.68 1.03; H9 -3.77 2.16 1.55; C10 -1.80 2.77 0.79; H11 -2.16 3.76 1.22; H12 -0.18 -1.68 1.72; Mo(s) -0.82 0.21 -1.53; Mo(s) 1.23 -1.65 -1.42; Mo(s) 0.14 2.62 -0.61; Mo(s) 2.13 0.76 -0.69; Mo(s) -0.75 -2.44 0.09; Mo(s) -2.77 -0.48 0.04; Mo(s) -2.79 2.12 -1.38; Mo(s) -4.96 1.33 0.01; Mo(s) -1.81 4.60 -0.70"}, "run_times": ["a search for a fragment's poses with the learned potential PET-MAD (78 atoms): 487 s on 16 vCPUs (AMD EPYC).", "relaxations with a learned potential, and not DFT (78 atoms): 41 s on one shared H100.", "rev-vdW-DF2 relaxation of a slab, 3 runs (66 to 78 atoms): 29 to 227 s each on 16 vCPUs (AMD EPYC, Intel Xeon).", "rev-vdW-DF2 single point on a slab, with a search for lower electronic states, 3 runs (66 to 78 atoms): 16 to 395 s each on 16 vCPUs (AMD EPYC).", "r²SCAN+rVV10 single point on a slab, with a search for lower electronic states, 2 runs (66 to 78 atoms): 117 to 503 s each on 16 vCPUs (AMD EPYC, Intel Xeon).", "optB88-vdW single point on a slab, with a search for lower electronic states, 2 runs (66 to 78 atoms): 36 to 139 s each on 16 vCPUs (AMD EPYC, Intel Xeon).", "RPBE single point on a slab, with a search for lower electronic states, 2 runs (66 to 78 atoms): 34 to 56 s each on 16 vCPUs (AMD EPYC).", "rev-vdW-DF2 force constants of an adsorbate by finite differences in the DFT code, 2 runs (78 atoms): 826 to 1,876 s each on 16 vCPUs (Intel Xeon)."]}